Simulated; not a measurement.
{"formula": "BaPdSn2", "space_group": "Cmcm", "property": "relaxed structure and formation energy", "method": {"name": "r²SCAN", "program": "dft", "known_error": "On alloys and other crystals with few anions or none in our tests, it missed measured formation enthalpies by 0.05 eV per atom and volumes by 1.5% on average. Its competing phases and elements may have used one too. Put on one zero, their energies agreed within 0.13 meV per atom in nine of ten, but about one magnetic run in fifty ended in another state."}, "notes": ["A learned potential took the relaxation's first steps, and DFT finished it. No distortion of lower symmetry was looked for, except any that an order of spins or orbitals brings, so the crystal may be unstable against one.", "The values with spin–orbit coupling rest on a further run, with no atom moved. All the others leave it out.", "The hull is built from a list of measured and predicted phases of these elements, in the same method. Most of those were relaxed by a learned potential and then loosely by DFT, which in a few left the potential's cell as it was.", "In our tests the cohesive energies of 22 transition metals missed by 0.4 eV per atom on average, and a compound carries its elements' errors in proportion.", "The states at the Fermi level are averaged over about 0.1 eV.", "A label such as Sn1 counts that element's sites, in the structure's order.", "The formation energy is relative to bcc Ba, fcc Pd (ferromagnetic in r²SCAN, unlike the real metal; the moments lower that metal by about 10 meV per Pd atom) and grey Sn.", "r²SCAN puts grey tin, the reference for Sn, about 0.1 eV per atom too far below white tin, the metal (against the real difference in Mehl et al., arXiv:2010.07168). So a metal's formation energy can be about 0.1 eV too high for each Sn atom, as our fit to measured intermetallics also finds, with a wide scatter. That changes its energy above the hull only where elemental Sn is a competing phase."], "structure": {"cell": {"a": 4.857, "b": 19.615, "c": 4.716}, "sites": [["Ba", "4c", 0, 0.1092, 0.25], ["Pd", "4c", 0, 0.3193, 0.25], ["Sn", "4c", 0, 0.457, 0.25], ["Sn", "4c", 0, 0.7496, 0.25]], "relaxed_in": "r²SCAN", "before_relaxation": {"source": "a calculated one from the Open Quantum Materials Database", "space_group": "Cmcm", "cell": {"a": 4.874, "b": 19.717, "c": 4.748}, "sites": [["Ba", "4c", 0, 0.1088, 0.25], ["Pd", "4c", 0, 0.3198, 0.25], ["Sn", "4c", 0, 0.457, 0.25], ["Sn", "4c", 0, 0.7504, 0.25]]}}, "values": {"formation_energy_eV_per_atom": -0.75, "energy_above_hull_meV_per_atom": 0, "cohesive_energy_eV_per_atom": 3.91, "band_gap_eV": 0.0, "states_at_fermi_level_per_eV_per_atom": 0.51, "unenhanced_sommerfeld_coefficient_mJ_per_K2_per_mol_of_atoms": 1.21, "density_g_per_cm3": 7.11, "volume_Å3_per_atom": 28.08, "magnetic_order": "none", "formation_energy_with_spin_orbit_eV_per_atom": -0.749, "band_gap_with_spin_orbit_eV": 0.0, "states_at_fermi_level_with_spin_orbit_per_eV_per_atom": 0.51, "dimensions_of_bonding": 3, "is_polar": false, "nearest_neighbours_Å": {"Pd–Sn": 2.7, "Ba–Sn": 3.63}, "neighbours": {"Ba": "10 Sn at 3.63 to 3.85 Å and 4 Pd at 3.66 Å", "Pd": "5 Sn (1 at 2.70, 2 at 2.72 and 2 at 2.79 Å) and 4 Ba at 3.66 Å", "Sn1": "1 Pd at 2.70 Å, 2 Sn at 2.90 Å and 6 Ba (4 at 3.63 and 2 at 3.85 Å)", "Sn2": "4 Pd (2 at 2.72 and 2 at 2.79 Å), 4 Sn at 3.38 Å and 4 Ba (2 at 3.64 and 2 at 3.67 Å)"}, "lowest_mixture_of_other_formulas": [{"formula": "BaPdSn3", "space_group": "I4mm", "share_of_atoms": 0.417, "formation_energy_eV_per_atom": -0.674, "structure_is_from": "the Materials Project"}, {"formula": "BaPd2Sn2", "space_group": "P2_1/m", "share_of_atoms": 0.417, "formation_energy_eV_per_atom": -0.752, "structure_is_from": "OQMD"}, {"formula": "BaSn", "space_group": "Cmcm", "share_of_atoms": 0.167, "formation_energy_eV_per_atom": -0.846, "structure_is_from": "the Materials Project"}], "energy_above_that_mixture_meV_per_atom": -15}, "notes_on_the_results": {"notes": ["Another structure of this formula, one built by analogy with a form of CaPdSn₂, in space group Cmcm too, lies 2 meV per atom above the crystal, which counts as a tie, and has nearly the same volume.", "No lower state came from starting with parallel or opposed spins."]}, "run_times": {"relaxation_and_ground_state": ["The learned potential PET-MAD, first guess at the structure, which DFT may not use (8 atoms): 9 s on 4 vCPUs (Intel Xeon).", "r²SCAN single point, 8 runs (8 atoms): from 10 s (144 k-points, light settings) to 26 s (384 k-points) on 4 vCPUs (AMD EPYC), summing to 2.2 min.", "r²SCAN single point, 4 runs (16 atoms, spin-polarised, light settings): from 11 s (72 k-points) to 19 s (96 k-points) on 16 vCPUs (AMD EPYC), summing to 64 s.", "r²SCAN relaxation (8 atoms, 160 k-points, 5 steps): 11 s on 16 vCPUs (AMD EPYC).", "r²SCAN single point with band energies (8 atoms, 196 k-points, bands at 187 k-points): 18 s on 16 vCPUs (AMD EPYC).", "r²SCAN single point with density of states (8 atoms, 100 k-points, 800-point k-mesh for the density of states): 7 s on 16 vCPUs (AMD EPYC).", "r²SCAN+SOC single point with density of states (8 atoms, 100 k-points, 800-point k-mesh for the density of states): 32 s on 16 vCPUs (AMD EPYC).", "Together these used 45 vCPU-minutes."]}}